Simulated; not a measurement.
{"formula": "SrY3Al8", "space_group": "P3m1", "property": "Bader charges", "method": {"name": "r²SCAN, with Bader's analysis of the density", "program": "our DFT code", "known_error": "In our tests on over 100 crystals, our DFT code's and VASP's mean charges of an element differed by 0.01 e in the median, and by about 0.3 e at most, in perchlorates, where our DFT code's match a calculation with all the electrons."}, "notes": ["Sites are numbered by element in the order of the structure's list, and are given only where an element's atoms differ by 0.05 e or more.", "A Bader charge is not an oxidation state: in a salt it's usually smaller, and in an alloy it also counts how the atoms share the space.", "Our own script averages the atoms' charges, and gives any maximum of the density on a bond between two like atoms of a non-metal or metalloid to those atoms.", "Electrons between the atoms, as in an electride, count as an atom's unless the density has a maximum there."], "values": {"mean_charges_e": {"Sr": 1.14, "Y": 1.41, "Al": -0.67}, "charges_of_unlike_sites_e": {"Al1": -0.52, "Al2": -0.67, "Al3": -0.68, "Al4": -0.7}, "mean_basin_volumes_Å3": {"Sr": 18.2, "Y": 17.5, "Al": 22.6}}, "structure": {"cell": {"a": 5.594, "c": 9.286}, "sites": [["Sr", "1a", 0, 0, 0], ["Y", "1a", 0, 0, 0.3679], ["Y", "1b", "1/3", "2/3", 0.501], ["Y", "1b", "1/3", "2/3", 0.8665], ["Al", "1c", "2/3", "1/3", 0.4356], ["Al", "1c", "2/3", "1/3", 0.9333], ["Al", "3d", 0.4964, 0.5036, 0.1919], ["Al", "3d", 0.8361, 0.1639, 0.678]], "relaxed_in": "r²SCAN", "starting_structure": "a calculated one from the Alexandria database"}, "ground_state": {"method": "r²SCAN", "program": "our DFT code", "energy_above_hull_meV_per_atom": 48, "magnetic_order": "none"}, "run_times": {"this_property": ["Our DFT code, r²SCAN single point with Bader charges (12 atoms, 450 k-points): 39 s on 4 vCPUs (Intel Xeon)."]}}